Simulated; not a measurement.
{"conductor": "RhSi (MnP type)", "space_group": "Pnma (62)", "shape": "a free-standing (010) film", "atoms_in_the_bare_cut's_repeat": "Rh4Si4", "nominal_thickness_nm_at_r²SCAN's_lattice": 0.31, "series": ["The (010) films of RhSi (MnP type)"], "about": "The ballistic conductance counts the channels that are open along the current, with the atoms at rest. It's the most that this perfect periodic structure could pass, with ideal contacts, and isn't a resistivity: a real line conducts far less once it's longer than a mean free path, and roughness can scatter its surface's states most.", "method": "Plane-wave PAW DFT in VASP, in r²SCAN, PBEsol, RPBE and PBEsol+SOC, at 450 eV, with the datasets Si and Rh_pv, about 15 Å of vacuum and no dipole correction. The structure is r²SCAN's, and in PBEsol and RPBE it's scaled evenly to that method's own bulk volume, without being relaxed again. PBEsol+SOC adds spin–orbit coupling to PBEsol's converged potential, without further self-consistency. The self-consistent run, which gives the work function, has a Gaussian smearing of 0.06 eV, and k-points that span 60 Å or more. In its fixed potential we took the bands and their slopes at 584 k-points in r²SCAN, on a mesh that is 3 times as fine near the Fermi level. Our own script then continued each level linearly across its cell of that mesh, found the chemical potential at 300 K, and averaged the number of open channels over the electrons' energies. The bulk's values are calculated likewise, along the same direction. The nominal thickness is that of a layer that holds the conductor's atoms at the bulk's mean volume for an atom. The excess energy is at 0 K, over as much of the bulk crystal as its atoms make. 1 fΩ m² is 10⁻¹⁵ Ω m², and one quantum is 77.5 µS.", "structure_found_by": "It's a flat cut through the crystal. It keeps r²SCAN's bulk lattice along its plane, in the shortest repeat. PBEsol relaxed all its atoms, both as cut and from a shaken start with no symmetry. The shaken one ended no lower, to within 5 meV, so r²SCAN then relaxed the other. Longer repeats and other packings weren't searched, so it needn't be the lowest form, and a real film might reconstruct or break up. r²SCAN's relaxation has 0.1 eV of smearing, and k-points that span 40 Å or more. With those it also tried a start with parallel moments and one with mixed signs. No moment of 0.1 μB stayed that lowers the cell by 3 meV, so the final runs start with no spin.", "tests": "Our sums gave free electrons' exact conductance within 1% in one, two and three dimensions, but they can miscount at a node or a small gap, usually upwards, unless the mesh there is very fine. Several metals' bulk conductances are within about 1% of those that a second code, our DFT code, gave by another method, and CoSi's and CuAl2's within 3%. A finer mesh moved most tested bulks' by at most about 1%. In seven films, of Cu, Ru, Mo, NiAl, MoP, CoSi and NbAs, a cutoff of 600 eV, 5 Å more vacuum, denser k-points or a finer mesh for the bands moved r²SCAN's conductance by at most 1.1%, its excess energy by 0.4% and its work function by 0.03 eV (0.7%). ", "lab_check": "The conductance hasn't been checked against measurements. The work functions missed our check, on 24 clean faces of ten elements, in films of 1.5 nm or more, against Derry, Kern and Worth's recommended values (as arXiv:1902.07811 quotes them). On average r²SCAN's were 0.28 eV (5.9%) off, PBEsol's 0.20 eV (4.2%) and RPBE's 0.41 eV (8.7%), mostly too low, where our mark was 5%. Their changes between faces were 38 to 43% off, against a mark of 35%, though about 89% had the right sign.", "doubts": ["Some of these results are doubtful; see the notes after them."], "results": {"r²SCAN": {"ballistic_conductance_along": {"[100]": {"in_quanta_of_2e2_over_h_per_nm_of_width": 1.4, "per_area_of_the_cross_section_per_fOhm_m2": 0.35, "the_bulk's_per_fOhm_m2": 0.117, "over_the_bulk's": 2.99, "quanta_with_the_chemical_potential_shifted_by_eV": {"-0.2": 2.63, "-0.1": 2.46, "+0.1": 1.36, "+0.2": 2.17}, "conductivity_over_the_bulk's_if_all_states_had_one_lifetime": 5.72}, "[001]": {"in_quanta_of_2e2_over_h_per_nm_of_width": 1.7, "per_area_of_the_cross_section_per_fOhm_m2": 0.427, "the_bulk's_per_fOhm_m2": 0.239, "over_the_bulk's": 1.78, "quanta_with_the_chemical_potential_shifted_by_eV": {"-0.2": 3.86, "-0.1": 3.38, "+0.1": 1.57, "+0.2": 2.56}, "conductivity_over_the_bulk's_if_all_states_had_one_lifetime": 1.73}}, "density_of_states_at_the_chemical_potential_per_eV_and_atom_of_the_conductor": 0.488, "the_bulk's_density_of_states": 0.266, "work_function_eV": 4.93, "excess_energy_eV_per_atom": 0.884, "excess_energy_per_nominal_surface_J_m2": 1.6}, "PBEsol": {"lengths_scaled_by": 0.9957, "ballistic_conductance_along": {"[100]": {"in_quanta_of_2e2_over_h_per_nm_of_width": 1.61, "per_area_of_the_cross_section_per_fOhm_m2": 0.405, "the_bulk's_per_fOhm_m2": 0.119, "over_the_bulk's": 3.39, "quanta_with_the_chemical_potential_shifted_by_eV": {"-0.2": 2.71, "-0.1": 2.58, "+0.1": 1.57, "+0.2": 2.26}, "conductivity_over_the_bulk's_if_all_states_had_one_lifetime": 6.5}, "[001]": {"in_quanta_of_2e2_over_h_per_nm_of_width": 1.94, "per_area_of_the_cross_section_per_fOhm_m2": 0.489, "the_bulk's_per_fOhm_m2": 0.24, "over_the_bulk's": 2.04, "quanta_with_the_chemical_potential_shifted_by_eV": {"-0.2": 3.96, "-0.1": 3.55, "+0.1": 1.94, "+0.2": 2.63}, "conductivity_over_the_bulk's_if_all_states_had_one_lifetime": 1.96}}, "density_of_states_at_the_chemical_potential_per_eV_and_atom_of_the_conductor": 0.592, "the_bulk's_density_of_states": 0.284, "work_function_eV": 4.93, "excess_energy_eV_per_atom": 0.972, "excess_energy_per_nominal_surface_J_m2": 1.78}, "RPBE": {"lengths_scaled_by": 1.0105, "ballistic_conductance_along": {"[100]": {"in_quanta_of_2e2_over_h_per_nm_of_width": 1.38, "per_area_of_the_cross_section_per_fOhm_m2": 0.342, "the_bulk's_per_fOhm_m2": 0.116, "over_the_bulk's": 2.96, "quanta_with_the_chemical_potential_shifted_by_eV": {"-0.2": 2.6, "-0.1": 2.4, "+0.1": 1.54, "+0.2": 2.23}, "conductivity_over_the_bulk's_if_all_states_had_one_lifetime": 5.95}, "[001]": {"in_quanta_of_2e2_over_h_per_nm_of_width": 1.69, "per_area_of_the_cross_section_per_fOhm_m2": 0.419, "the_bulk's_per_fOhm_m2": 0.227, "over_the_bulk's": 1.84, "quanta_with_the_chemical_potential_shifted_by_eV": {"-0.2": 3.95, "-0.1": 3.42, "+0.1": 1.94, "+0.2": 2.58}, "conductivity_over_the_bulk's_if_all_states_had_one_lifetime": 1.82}}, "density_of_states_at_the_chemical_potential_per_eV_and_atom_of_the_conductor": 0.522, "the_bulk's_density_of_states": 0.3, "work_function_eV": 4.74, "excess_energy_eV_per_atom": 0.733, "excess_energy_per_nominal_surface_J_m2": 1.3}, "PBEsol+SOC": {"lengths_scaled_by": 0.9957, "ballistic_conductance_along": {"[100]": {"in_quanta_of_2e2_over_h_per_nm_of_width": 1.56, "per_area_of_the_cross_section_per_fOhm_m2": 0.393, "the_bulk's_per_fOhm_m2": 0.118, "over_the_bulk's": 3.33, "quanta_with_the_chemical_potential_shifted_by_eV": {"-0.2": 2.55, "-0.1": 2.34, "+0.1": 1.58, "+0.2": 2.26}, "conductivity_over_the_bulk's_if_all_states_had_one_lifetime": 6.09}, "[001]": {"in_quanta_of_2e2_over_h_per_nm_of_width": 1.84, "per_area_of_the_cross_section_per_fOhm_m2": 0.463, "the_bulk's_per_fOhm_m2": 0.236, "over_the_bulk's": 1.97, "quanta_with_the_chemical_potential_shifted_by_eV": {"-0.2": 3.72, "-0.1": 3.21, "+0.1": 1.96, "+0.2": 2.63}, "conductivity_over_the_bulk's_if_all_states_had_one_lifetime": 1.88}}, "density_of_states_at_the_chemical_potential_per_eV_and_atom_of_the_conductor": 0.597, "the_bulk's_density_of_states": 0.286}}, "agreement_on_the_conductance_per_area": {"[100]": {"range_across_methods_as_percent_of_their_mean": 17, "it_is": "above the bulk's in every method"}, "[001]": {"range_across_methods_as_percent_of_their_mean": 16, "it_is": "above the bulk's in every method"}}, "inside_the_film": {"about": "In r²SCAN. The shares of the conductance along [100] weigh each state by its projections on the atoms' spheres, which favour d orbitals.", "layers": 2, "spacings_of_the_top_layers_in_the_bulk_and_here_A": [[1.545, 1.157]], "percent_of_the_conductance_by_layer_from_the_top": [["Rh2Si2", 50.0], ["Rh2Si2", 50.0]]}, "structure_in_r²SCAN": {"repeat_A": [[5.5466, 0.0, 0.0], [0.0, 6.3818, 0.0]], "currents'_directions": {"[100]": [1.0, 0.0, 0.0], "[001]": [0.0, -1.0, 0.0]}, "atoms_A": [["Rh", 5.502, -5.045, 7.743], ["Rh", 8.276, -4.528, 7.743], ["Si", 4.494, -2.964, 7.6], ["Si", 7.267, -0.227, 7.6], ["Rh", 5.591, -1.337, 8.757], ["Rh", 8.364, -1.854, 8.757], ["Si", 6.599, -3.418, 8.9], ["Si", 3.826, -6.155, 8.9]]}, "notes_on_the_results": {"doubts": ["In r²SCAN, PBEsol, RPBE and PBEsol+SOC the conductance changes by over half within 0.1 eV of the chemical potential, so a small error in the levels would move it much."]}, "run_times": ["r²SCAN relaxation of a bulk crystal, in VASP, 2 runs (8 atoms): 137 to 360 s each on 16 vCPUs (AMD EPYC).", "r²SCAN bands of a bulk crystal, in VASP (8 atoms): 3,902 s on 32 vCPUs (AMD EPYC).", "PBEsol relaxation of a bulk crystal, in VASP, 2 runs (8 atoms): 53 to 428 s each on 16 vCPUs (AMD EPYC).", "PBEsol bands of a bulk crystal, in VASP (8 atoms): 1,360 s on 32 vCPUs (Intel Xeon).", "RPBE relaxation of a bulk crystal, in VASP, 2 runs (8 atoms): 86 to 319 s each on 16 vCPUs (AMD EPYC).", "RPBE bands of a bulk crystal, in VASP (8 atoms): 1,220 s on 32 vCPUs (AMD EPYC).", "PBEsol bands with spin–orbit coupling of a bulk crystal, in VASP (8 atoms): 7,324 s on 32 vCPUs (Intel Xeon).", "PBEsol relaxation of a film, in VASP, 2 runs (8 atoms): 130 to 381 s each on 16 vCPUs (AMD EPYC, Intel Xeon).", "r²SCAN relaxation of a film, in VASP (8 atoms): 263 s on 16 vCPUs (AMD EPYC).", "r²SCAN single point of a film, in VASP, 2 runs (8 atoms): 335 to 640 s each on 16 vCPUs (AMD EPYC, Intel Xeon).", "r²SCAN bands of a film, in VASP (8 atoms): 3,541 s on 16 vCPUs (Intel Xeon).", "r²SCAN single point of a bulk crystal, in VASP (8 atoms): 298 s on 16 vCPUs (AMD EPYC).", "PBEsol bands of a film, in VASP (8 atoms): 1,941 s on 16 vCPUs (AMD EPYC).", "PBEsol single point of a bulk crystal, in VASP (8 atoms): 124 s on 16 vCPUs (AMD EPYC).", "RPBE bands of a film, in VASP (8 atoms): 1,774 s on 16 vCPUs (Intel Xeon).", "RPBE single point of a bulk crystal, in VASP (8 atoms): 185 s on 16 vCPUs (AMD EPYC).", "PBEsol bands with spin–orbit coupling of a film, in VASP (8 atoms): 7,272 s on 16 vCPUs (AMD EPYC)."]}